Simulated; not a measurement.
{"formula": "YbFeO3", "space_group": "Pnma", "property": "permittivity and refractive index", "units": {}, "notes": ["The starting structure is a measured one from the Crystallography Open Database, with 20 atoms in the primitive cell.", "Each ground state has the lowest of a few collinear magnetic orders, which needn't be the real crystal's.", "A method without structure_from relaxed the crystal itself. Its time sums all of its runs on this crystal, with any search of magnetic orders. A method with structure_from starts from that ground state, whose runs its time leaves out, and so does one with relaxed_again_from, which then relaxes the crystal by its own method. Runs on elements and free atoms, which many crystals share, are mostly left out too. Machines differ, so like runs' times can differ severalfold. K-points are counted before symmetry."], "calculated": {"hybrid functionals": [{"method": "B3LYP", "program": "dft", "structure_from": "B3LYP", "calculation": "the dielectric response", "magnetic_order_of_its_ground_state": "antiferromagnetic, undecided", "qualified_as": {"refractive index": "of the electrons alone, at long wavelengths", "birefringence": "of the electrons alone, at long wavelengths; in size"}, "values": {"static permittivity": 37.1, "electronic permittivity": 5.4, "refractive index": 2.32, "birefringence": 0.0466}, "details": {"static permittivity": "a mean over directions, with 27.7 along a, 55.5 along b and 28 along c of the calculated Pnma cell", "electronic permittivity": "a mean over directions, with 5.53 along a, 5.32 along b and 5.35 along c of the calculated Pnma cell", "refractive index": "a mean over directions, with 2.35 along a, 2.31 along b and 2.31 along c of the calculated Pnma cell"}, "vCPU_hours": 185, "longest_run": "B3LYP DFPT Γ-point phonons with their ground state (20 atoms, 24 k-points, spin-polarised): 4.5 h on 32 vCPUs (Intel Xeon)"}, {"method": "HSE06", "program": "dft", "structure_from": "HSE06", "calculation": "the dielectric response", "magnetic_order_of_its_ground_state": "antiferromagnetic, undecided", "qualified_as": {"refractive index": "of the electrons alone, at long wavelengths", "birefringence": "of the electrons alone, at long wavelengths; in size"}, "values": {"static permittivity": 28.6, "electronic permittivity": 5.04, "refractive index": 2.24, "birefringence": 0.0413}, "details": {"static permittivity": "a mean over directions, with 22.9 along a, 38.8 along b and 24 along c of the calculated Pnma cell", "electronic permittivity": "a mean over directions, with 5.15 along a, 4.96 along b and 5.01 along c of the calculated Pnma cell", "refractive index": "a mean over directions, with 2.27 along a, 2.23 along b and 2.24 along c of the calculated Pnma cell"}, "vCPU_hours": 156, "longest_run": "HSE06 DFPT Γ-point phonons with their ground state (20 atoms, 24 k-points, spin-polarised): 3.4 h on 32 vCPUs (Intel Xeon)"}, {"method": "HSE06+D3", "program": "dft", "structure_from": "HSE06+D3", "calculation": "the dielectric response", "magnetic_order_of_its_ground_state": "antiferromagnetic, undecided", "qualified_as": {"refractive index": "of the electrons alone, at long wavelengths", "birefringence": "of the electrons alone, at long wavelengths; in size"}, "values": {"static permittivity": 26.0, "electronic permittivity": 5.05, "refractive index": 2.25, "birefringence": 0.0421}, "details": {"static permittivity": "a mean over directions, with 21.5 along a, 33.8 along b and 22.6 along c of the calculated Pnma cell", "electronic permittivity": "a mean over directions, with 5.17 along a, 4.98 along b and 5.02 along c of the calculated Pnma cell", "refractive index": "a mean over directions, with 2.27 along a, 2.23 along b and 2.24 along c of the calculated Pnma cell"}, "vCPU_hours": 207, "longest_run": "HSE06+D3 DFPT Γ-point phonons with their ground state (20 atoms, 24 k-points, spin-polarised): 5.1 h on 32 vCPUs (Intel Xeon)"}, {"method": "HSEsol", "program": "dft", "structure_from": "HSEsol", "calculation": "the dielectric response", "magnetic_order_of_its_ground_state": "antiferromagnetic, undecided", "qualified_as": {"refractive index": "of the electrons alone, at long wavelengths", "birefringence": "of the electrons alone, at long wavelengths; in size"}, "values": {"static permittivity": 26.7, "electronic permittivity": 5.13, "refractive index": 2.27, "birefringence": 0.043}, "details": {"static permittivity": "a mean over directions, with 22.1 along a, 34.9 along b and 23.2 along c of the calculated Pnma cell", "electronic permittivity": "a mean over directions, with 5.25 along a, 5.05 along b and 5.09 along c of the calculated Pnma cell", "refractive index": "a mean over directions, with 2.29 along a, 2.25 along b and 2.26 along c of the calculated Pnma cell"}, "vCPU_hours": 131, "longest_run": "HSEsol DFPT Γ-point phonons with their ground state (20 atoms, 24 k-points, spin-polarised): 2.8 h on 32 vCPUs (AMD EPYC)"}, {"method": "PBE0", "program": "dft", "structure_from": "PBE0", "calculation": "the dielectric response", "magnetic_order_of_its_ground_state": "antiferromagnetic, undecided", "qualified_as": {"refractive index": "of the electrons alone, at long wavelengths", "birefringence": "of the electrons alone, at long wavelengths; in size"}, "values": {"static permittivity": 28.5, "electronic permittivity": 5.0, "refractive index": 2.24, "birefringence": 0.0407}, "details": {"static permittivity": "a mean over directions, with 22.9 along a, 38.6 along b and 24 along c of the calculated Pnma cell", "electronic permittivity": "a mean over directions, with 5.11 along a, 4.92 along b and 4.98 along c of the calculated Pnma cell", "refractive index": "a mean over directions, with 2.26 along a, 2.22 along b and 2.23 along c of the calculated Pnma cell"}, "vCPU_hours": 169, "longest_run": "PBE0 DFPT Γ-point phonons with their ground state (20 atoms, 24 k-points, spin-polarised): 4.1 h on 32 vCPUs (Intel Xeon)"}]}, "without_a_value": [{"methods": ["the dielectric response, on r²SCAN+U", "the dielectric response, on r²SCAN+D3", "the dielectric response, on r²SCAN+D4"], "why": "It gave no result. The electrons, or their response, did not reach self-consistency."}, {"methods": ["the dielectric response, on r²SCANh", "the dielectric response, on r²SCAN0"], "why": "Our set-up doesn't run it: It has no ground state to start from. The electrons did not reach self-consistency."}, {"methods": ["the dielectric response, on LDA"], "why": "Our set-up doesn't run it: A permittivity needs an insulator, and this crystal has no gap, or almost none. That goes by its ground state in LDA, and not by the real crystal."}, {"methods": ["the dielectric response, on PBEsol"], "why": "Our set-up doesn't run it: A permittivity needs an insulator, and this crystal has no gap, or almost none. That goes by its ground state in PBEsol, and not by the real crystal."}, {"methods": ["the dielectric response, on RPBE"], "why": "Our set-up doesn't run it: A permittivity needs an insulator, and this crystal has no gap, or almost none. That goes by its ground state in RPBE, and not by the real crystal."}, {"methods": ["the dielectric response, on revPBE"], "why": "Our set-up doesn't run it: A permittivity needs an insulator, and this crystal has no gap, or almost none. That goes by its ground state in revPBE, and not by the real crystal."}, {"methods": ["the dielectric response, on BLYP"], "why": "Our set-up doesn't run it: A permittivity needs an insulator, and this crystal has no gap, or almost none. That goes by its ground state in BLYP, and not by the real crystal."}, {"methods": ["the dielectric response, on revPBE+D3"], "why": "Our set-up doesn't run it: A permittivity needs an insulator, and this crystal has no gap, or almost none. That goes by its ground state in revPBE+D3, and not by the real crystal."}, {"methods": ["the dielectric response, on r²SCAN", "the dielectric response, on r²SCAN+rVV10"], "why": "It gave no result. The electrons did not reach self-consistency."}, {"methods": ["the dielectric response, on PBE"], "why": "Our set-up doesn't run it: A permittivity needs an insulator, and this crystal has no gap, or almost none. That goes by its ground state in PBE, and not by the real crystal."}, {"methods": ["the dielectric response, on PBE+D3"], "why": "Our set-up doesn't run it: A permittivity needs an insulator, and this crystal has no gap, or almost none. That goes by its ground state in PBE+D3, and not by the real crystal."}, {"methods": ["the dielectric response, on PBE+U"], "why": "Our set-up doesn't run it: A permittivity needs an insulator, and this crystal has no gap, or almost none. That goes by its ground state in PBE+U, and not by the real crystal."}]}